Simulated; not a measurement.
{"formula": "Hg2Ge2As3P", "space_group": "C2", "property": "Seebeck coefficient against doping and temperature", "of": {"carriers": "holes"}, "method": {"name": "Boltzmann equation at a constant relaxation time, on r²SCAN's bands with spin–orbit coupling and without rVV10", "program": "The DFT code and BoltzTraP2 26.3.1", "known_error": "In our tests on six undoped semimetals at 300 K, it had the wrong sign in four, and missed the measured coefficients by 9 to 177 μV/K. In later tests with the DFT code on ScAs and WSi₂, whose bands overlap by over 1 eV, it had the right signs, and missed their small coefficients by up to 7 μV/K. In our tests on 18 doped crystals with gaps under 1 eV in r²SCAN, it missed 76 measured coefficients by 24 μV/K in the median, and nine in ten by under 100."}, "notes": ["BoltzTraP2 interpolated the bands from 658 k-points that symmetry leaves distinct, and misses further points near the edges by about 2 meV.", "The undoped values hang on the gap, and the coefficient above all on the assumption that electrons and holes have the same relaxation time.", "Each mass is that of one parabolic band with as many holes and the same conductivity or Seebeck coefficient. Those are of the holes alone, and count the undoped crystal's own among them.", "The values without an axis are for grains of all orientations side by side. In so low a symmetry the axes are the conductivity's principal ones, which are found anew at each doping and temperature.", "While one sign of carrier conducts, the coefficient depends on how the relaxation time changes with energy, and not on its length. The second set of values has scattering in proportion to the density of states, which in doped crystals missed measurements by more, nearly always falling short, and sometimes had the wrong sign.", "Doping only moves the Fermi level in the static crystal's bands, which is crude at 10²¹ per cm³. Phonon drag and polarons are left out, and whether the crystal can be so doped or so heated isn't calculated."], "caution": "Some of these results are doubtful; see the notes after them.", "values": {"net_doping_per_cm3": [1e+18, 1e+19, 1e+20, 1e+21], "seebeck_coefficient_microvolt_per_K": {"300 K": [32, 169, 82, 37], "600 K": [-22, 109, 154, 71], "900 K": [-36, 30, 193, 102]}, "seebeck_coefficient_with_scattering_by_density_of_states_microvolt_per_K": {"300 K": [-146, -17, 20, 4], "600 K": [-105, -132, -15, 7], "900 K": [-74, -93, -101, 6]}, "seebeck_coefficient_by_axis_microvolt_per_K": {"best conducting": {"300 K": [-4, 165, 74, 36], "600 K": [-33, 92, 142, 69], "900 K": [-36, 20, 179, 99]}, "second": {"300 K": [55, 182, 82, 38], "600 K": [-16, 137, 155, 73], "900 K": [-36, 32, 198, 104]}, "third": {"300 K": [83, 162, 95, 37], "600 K": [-7, 106, 170, 73], "900 K": [-34, 41, 205, 103]}}, "conductivity_over_relaxation_time_1e18_per_ohm_m_s": {"300 K": [0.49, 1.3, 7.9, 51], "600 K": [1.6, 1.7, 7.4, 50], "900 K": [3.1, 3.0, 6.9, 46]}, "conductivity_over_relaxation_time_by_axis_1e18_per_ohm_m_s": {"best conducting": {"300 K": [0.74, 1.7, 10, 57], "600 K": [2.2, 2.2, 9.0, 54], "900 K": [3.9, 3.7, 8.2, 50]}, "second": {"300 K": [0.38, 1.2, 7.7, 49], "600 K": [1.3, 1.4, 7.0, 47], "900 K": [2.7, 2.6, 6.5, 45]}, "third": {"300 K": [0.36, 0.93, 6.1, 49], "600 K": [1.3, 1.4, 6.1, 47], "900 K": [2.7, 2.6, 6.1, 44]}}, "undoped_seebeck_coefficient_microvolt_per_K": {"300 K": -46, "600 K": -36, "900 K": -42}, "undoped_seebeck_coefficient_with_scattering_by_density_of_states_microvolt_per_K": {"300 K": -143, "600 K": -99, "900 K": -72}, "undoped_seebeck_coefficient_by_axis_microvolt_per_K": {"best conducting": {"300 K": -71, "600 K": -44, "900 K": -42}, "second": {"300 K": -22, "600 K": -32, "900 K": -43}, "third": {"300 K": -11, "600 K": -26, "900 K": -42}}, "undoped_conductivity_over_relaxation_time_1e18_per_ohm_m_s": {"300 K": 0.53, "600 K": 1.7, "900 K": 3.2}, "undoped_conductivity_over_relaxation_time_by_axis_1e18_per_ohm_m_s": {"best conducting": {"300 K": 0.83, "600 K": 2.3, "900 K": 4.0}, "second": {"300 K": 0.38, "600 K": 1.4, "900 K": 2.8}, "third": {"300 K": 0.36, "600 K": 1.3, "900 K": 2.7}}, "undoped_carriers_of_each_sign_per_cm3": {"300 K": 9.6e+17, "600 K": 3.9e+18, "900 K": 9.5e+18}, "fermi_level_below_the_valence_band_top_eV": {"300 K": [-0.02, 0.03, 0.15, 0.4], "600 K": [-0.08, -0.03, 0.12, 0.38], "900 K": [-0.13, -0.09, 0.07, 0.36]}, "conductivity_mass_in_electron_masses": {"300 K": [0.2, 0.23, 0.35, 0.55], "600 K": [0.3, 0.31, 0.39, 0.57], "900 K": [0.39, 0.39, 0.43, 0.61]}, "seebeck_mass_in_electron_masses": {"300 K": [0.35, 0.4, 0.62, 1.2], "600 K": [0.54, 0.56, 0.71, 1.2], "900 K": [0.72, 0.73, 0.83, 1.2]}, "highest_power_factor_over_relaxation_time_1e10_W_per_m_K2_s": {"300 K": 7.0, "600 K": 25, "900 K": 48}, "doping_at_that_power_factor_per_cm3": {"300 K": 9e+20, "600 K": 9e+20, "900 K": 9e+20}, "seebeck_coefficient_at_that_power_factor_microvolt_per_K": {"300 K": 39, "600 K": 74, "900 K": 105}, "with_a_coefficient_of_at_least_100_microvolt_per_K": {"highest_power_factor_over_relaxation_time_1e10_W_per_m_K2_s": {"300 K": 5.1, "600 K": 23}, "doping_at_that_power_factor_per_cm3": {"300 K": 5e+19, "600 K": 4e+20}, "seebeck_coefficient_at_that_power_factor_microvolt_per_K": {"300 K": 101, "600 K": 101}}, "gap_of_these_bands_eV": 0.03}, "structure": {"cell": {"a": 12.597, "b": 5.904, "c": 5.866, "beta": 117.13}, "sites": [["Hg", "4c", 0.1197, 0, 0.8523], ["Ge", "4c", 0.1238, 0.5125, 0.3762], ["As", "2a", 0, 0.2838, 0], ["As", "4c", 0.2516, 0.2648, 0.7274], ["P", "2b", 0, 0.7226, 0.5]], "relaxed_in": "r²SCAN+rVV10", "starting_structure": "a calculated one from the Open Quantum Materials Database"}, "ground_state": {"method": "r²SCAN+rVV10", "program": "dft", "energy_above_hull_meV_per_atom": 44, "magnetic_order": "none"}, "notes_on_the_results": {"notes": ["The undoped crystal's own electrons and holes change the coefficient by 10 μV/K or more up to 10¹⁹ per cm³ at 300 K, up to 10¹⁹ at 600 K and up to 10²⁰ at 900 K, and the second set's often at heavier doping and lower temperature too. Those values, of which some even have their sign reversed, hang on the gap, and on giving electrons and holes the same relaxation time. r²SCAN usually makes a gap too narrow. HSE06 gives these bands a gap of 0.04 eV.", "The bands have a gap of 0.03 eV, against a gap or overlap of under 0.05 eV without spin–orbit coupling. A narrow gap or an overlap can change much with the method, and these results with it.", "Within 0.3 eV of their top, the valence bands have maxima at a point near k = (0, 0.06, 0) (one valley, in one spin–orbit branch) and at a point near k = (0.08, 0, −0.06) (one valley, in one spin–orbit branch, 0.04 eV lower). Here k is in the reciprocal axes of the conventional cell. Valleys with a barrier of under 15 meV between them count as one. Where the coupling parts the spins, a valley that is named for a point may lie beside it.", "If the real crystal has a gap, even HSE06 may leave it too narrow or closed, since the structure was relaxed without one, which can move the bonds that set it.", "The highest power factor is sought among the dopings of 10¹⁷ to 10²¹ per cm³ that give the coefficient the carriers' own sign, and leave the Fermi level within 0.5 eV of the gap. At 300 and 600 K its coefficient is under 100 μV/K in size, so the carriers' own conduction of heat would leave a poor thermoelectric.", "The remaining notes are on the crystal's structure and ground state.", "The ground state's bands, in r²SCAN+rVV10, touch or overlap only slightly, and that functional can close a real gap."]}, "run_times": {"this_property": ["r²SCAN single point, 2 runs (8 atoms): 6 s (48 k-points) and 15 s (200 k-points) on 4 vCPUs (AMD EPYC).", "r²SCAN single point with band energies, 2 runs (8 atoms, 135 k-points): 12 s (bands at 173 k-points) and 45 s (bands at 1,058 k-points) on 16 vCPUs (AMD EPYC).", "r²SCAN single point with band energies, 3 runs (8 atoms, 135 k-points): from 17 s (bands at 16 k-points) to 21 s (bands at 26 k-points) on 4 vCPUs (AMD EPYC), summing to 57 s.", "r²SCAN+SOC single point with band energies, 4 runs (8 atoms, 96 k-points): from 27 s (bands at 58 k-points) to 71 s (bands at 266 k-points) on 16 vCPUs (AMD EPYC), summing to 3.5 min.", "BoltzTraP2, band interpolation and Boltzmann transport (8 atoms, 10 bands, 658 irreducible k-points): 29 s on 4 vCPUs (AMD EPYC).", "BoltzTraP2, band interpolation and search for valleys (8 atoms, 10 bands, 658 irreducible k-points): 23 s on 4 vCPUs (AMD EPYC).", "Together these used 79 vCPU-minutes."]}}